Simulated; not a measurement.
{"formula": "Ba2YInTe5", "space_group": "Cmc2_1", "property": "relaxed structure and ground state", "method": {"name": "revPBE", "program": "dft", "in_general": "The crystal is relaxed with density functional theory in a plane-wave PAW code, using revPBE, a GGA functional, with spin. DFT starts from a learned potential's guess (PET-MAD or PET-OMat) where that lies near the starting structure, and from the starting structure too where the guess goes far. A few collinear magnetic orders are tried wherever a moment survives, and the relaxation keeps the starting symmetry unless such an order lowers it. All this is at 0 K, for perfectly ordered crystals, without zero-point energy, spin–orbit coupling, a Hubbard U or long-range dispersion forces.", "caveats": ["Spin–orbit coupling, which is left out, may narrow this gap. In our tests on 257 tellurides, pooled over methods from PBE and r²SCAN to hybrids and G₀W₀, it took 0.2 eV off the gap in the median, and up to 0.6."]}, "values": {"volume_Å3_per_atom": 38.82, "density_g_per_cm3": 5.31, "formation_energy_eV_per_atom": -1.33, "band_gap_eV": 0.82, "least_direct_gap_eV": 0.82, "magnetic_order": "none"}, "structure": {"cell": {"a": 4.615, "b": 20.913, "c": 14.479}, "sites": [["Ba", "4a", 0, 0.1212, 0], ["Ba", "4a", 0, 0.1289, 0.365], ["Y", "4a", 0, 0.2092, 0.661], ["In", "4a", 0, 0.4401, 0.2469], ["Te", "4a", 0, 0.053, 0.6294], ["Te", "4a", 0, 0.2917, 0.0184], ["Te", "4a", 0, 0.3086, 0.3128], ["Te", "4a", 0, 0.3534, 0.6796], ["Te", "4a", 0, 0.498, 0.9167]], "relaxed_in": "revPBE", "starting_structure": "a measured one from the Crystallography Open Database", "before_relaxation": {"space_group": "Cmc2_1", "cell": {"a": 4.514, "b": 20.087, "c": 14.093}, "sites": [["Ba", "4a", 0, 0.119, 0], ["Ba", "4a", 0, 0.1306, 0.3666], ["Y", "4a", 0, 0.2092, 0.6642], ["In", "4a", 0, 0.4444, 0.2483], ["Te", "4a", 0, 0.0492, 0.6314], ["Te", "4a", 0, 0.292, 0.0205], ["Te", "4a", 0, 0.31, 0.3173], ["Te", "4a", 0, 0.3569, 0.6813], ["Te", "4a", 0, 0.4957, 0.9205]]}}, "measured": ["Measured at 153 K: a = 4.514 Å, b = 20.087 Å and c = 14.093 Å (Yin et al., Inorganic Chemistry, 2012; COD 4330894). The relaxed volume is 9.4% larger. In the measured cell, the relaxed fractional coordinates put every atom within 0.09 Å of its measured place."], "notes_on_the_results": {"notes": ["Relaxed Ba₂YInTe₅: space group Cmc2_1, 18 atoms in the primitive cell, 38.82 Å³ per atom, 5.31 g/cm³", "Neighbours: Ba1 has 8 Te at 3.52 to 4.10 Å. Ba2 has 8 Te at 3.56 to 4.14 Å. Y has 6 Te at 3.03 to 3.30 Å [YTe₆ octahedron, angles 84 to 96°]. In has 4 Te (1 at 2.78, 2 at 2.87 and 1 at 2.91 Å) [InTe₄, with angles of 99, 104, 107 and 120°]. Te1 has 2 In at 2.87 Å (107° apart), 1 Y at 3.30 Å and 2 Ba at 4.10 and 4.14 Å. Te2 has 2 Y at 3.10 Å (96° apart) and 3 Ba (1 at 3.58 and 2 at 3.61 Å). Te3 has 1 In at 2.91 Å, 2 Y at 3.21 Å and 3 Ba (1 at 3.83 and 2 at 3.85 Å). Te4 has 1 Y at 3.03 Å and 4 Ba (2 at 3.52 and 2 at 3.56 Å). Te5 has 1 In at 2.78 Å and 4 Ba (2 at 3.60 and 2 at 3.66 Å).", "Formation energy: −1.330 eV per atom, from bcc Ba (space group Im-3m), hcp Y (space group P6_3/mmc), tetragonal In (space group I4/mmm) and trigonal Te (space group P3_121).", "Magnetism: no moments survive from a start with parallel spins.", "Band gap (revPBE): 0.82 eV, direct, at Γ. Spin–orbit coupling, which is left out, may narrow this gap. In our tests on 257 tellurides, pooled over methods from PBE and r²SCAN to hybrids and G₀W₀, it took 0.2 eV off the gap in the median, and up to 0.6."]}, "run_times": {"this_calculation": ["revPBE single point, 2 runs (18 atoms): 46 s (80 k-points) and 56 s (20 k-points, spin-polarised) on 4 vCPUs (AMD EPYC).", "revPBE relaxation, 2 runs (18 atoms): 24 s (81 k-points, 2 steps) and 52 s (40 k-points, 9 steps) on 16 vCPUs.", "revPBE single point with band energies (18 atoms, 40 k-points, bands at 66 k-points): 41 s on 16 vCPUs (Intel Xeon).", "revPBE single point with band energies (18 atoms, 40 k-points, bands at 16 k-points): 39 s on 4 vCPUs (AMD EPYC).", "Together these used 41 vCPU-minutes."]}}